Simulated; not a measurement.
{"formula": "Ta3FeN", "space_group": "Cmcm", "property": "magnetocrystalline anisotropy and orbital moments", "method": {"name": "r²SCAN with spin–orbit coupling, in the projected form, by second variation, summed by tetrahedra", "program": "dft", "known_error": "On 20 ferromagnetic metals in our tests, given their measured structures and orders, it had the measured easy direction for 16 and the anisotropy constant within a factor of two for 10, but another order can reverse its sign. r²SCAN has no unique form for spins that can tilt. On 60 random magnets with small cells, in the DFT code but with smearing, older PAW data and coarser k-meshes, the spin–orbit part in its multicollinear form, which we trust less, differed from the projected form's by a median of 21%, and had the other sign for 6. In the projected form, second variation came within 10% of self-consistent runs for 56 of the 58 of those that had both."}, "notes": ["With so heavy an element, second variation can be a third off a self-consistent result.", "The anisotropy is for 0 K, and includes the dipolar energy. We haven't tested the orbital moments against measurements.", "An element's sites are numbered as they come in the structure.", "The remaining notes are on the crystal's structure and ground state.", "r²SCAN can give a metal moments that are too large, or that the real one lacks, and can choose the wrong order."], "values": {"anisotropy_constant_MJ_per_m3": 1.73, "anisotropy_energy_meV_per_magnetic_atom": 0.74, "easy_axis": "a", "hard_axis": "c", "direction_is_clear_of_the_k_point_error": true, "orbital_moments_μB": {"spins along a": {"Ta1": 0.001, "Fe": 0.099}, "spins along b": {"Ta1": 0.005, "Fe": 0.097}}}, "structure": {"cell": {"a": 3.117, "b": 10.674, "c": 8.282}, "sites": [["Ta", "4c", 0, 0.0572, 0.25], ["Ta", "8f", 0, 0.3623, 0.0548], ["Fe", "4c", 0, 0.7445, 0.25], ["N", "4a", 0, 0, 0]], "relaxed_in": "r²SCAN", "starting_structure": "a calculated one from the Alexandria database"}, "ground_state": {"method": "r²SCAN", "program": "dft", "energy_above_hull_meV_per_atom": 74, "magnetic_order": "antiferromagnetic"}, "notes_on_the_results": {"notes": ["In the calculated order, spins are parallel out to 4.43 Å, and opposed in all of the Fe–Fe pairs at 5.56 Å and in none at 6.24 Å. The real crystal's pattern can be another.", "Spin–orbit coupling is added to the collinear state by second variation. In r²SCAN the spin moments within atomic spheres are Ta1 ±0.05, Fe ±1.74 μB.", "The easiest direction is a. Spins along b cost 0.74 meV per magnetic atom more, and along c, the hardest, 1.94. The barrier between the first two is K = 1.73 MJ/m³, to within about 0.26 from the k-points and how they are summed.", "In meV per magnetic atom, the energy along b less that along a is made of +0.49 from spin–orbit coupling in second variation with smearing, +0.22 from removing the smearing and +0.03 from the dipolar fields between the atoms (without a sample's shape). Half the change in each element's spin–orbit energy is Ta +0.69, Fe −0.17, N +0.00. That splits what two elements cause together equally between them, and would add up to the first part if second order were exact.", "Orbital moments are means over a site's atoms, projected on orthogonalised (Löwdin) atomic orbitals, in second variation, and positive where parallel to the atom's spin.", "The dipolar part is summed over the spin density of the run without spin–orbit coupling. It leaves out each atom's field on itself, taking an atom to be all the points that lie nearest to it.", "In its projected form, r²SCAN sees the spin density only along the direction that is being tested, so a tilt of the spins away from that direction has no exchange field.", "The finest k-mesh has 4,374 points. The directions' energies are summed on it by tetrahedra, which have no smearing but converge more slowly with the k-mesh. The density, the spin and orbital moments and the elements' shares have a Gaussian smearing of 0.1 eV. The PAW data and the cutoff, of 561 eV, are the defaults of the DFT code."]}, "run_times": {"this_property": ["r²SCAN single point (20 atoms, 162 k-points, spin-polarised): 99 s on 8 vCPUs (Intel Xeon).", "NumPy and SciPy, dipolar sum over the spin density: 15 s on 8 vCPUs (Intel Xeon).", "r²SCAN single point with force-theorem magnetic anisotropy, continued from the converged state, 2 runs (20 atoms, 162 k-points, spin-polarised): 16 min (1,296-point k-mesh for the non-self-consistent bands) and 31 min (4,374-point k-mesh for the non-self-consistent bands) on 8 vCPUs (Intel Xeon).", "Together these used 6.4 vCPU-hours."]}}